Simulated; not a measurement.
{"formula": "Ra2LuBiO6", "space_group": "Fm-3m", "property": "refractive index and optical absorption", "method": {"name": "r²SCAN by independent particles, moved to HSE06's gap, without excitons, local fields, phonons or spin–orbit coupling", "program": "dft", "known_error": "In our tests on 54 crystals with direct gaps over 1.2 eV, it missed the refractive index measured below the gap by 3% on average, while Abbe numbers were about a quarter too high, and absorption near the edge was often only half the measured."}, "notes": ["If p, d or f levels of Bi form a band edge, spin–orbit coupling mixes them, which can brighten a weak or forbidden transition, though not one that parity forbids.", "r²SCAN puts lutetium's filled 4f level too high, so it may form the valence top here or mix into it, where a real crystal's doesn't.", "The onsets share the error of HSE06's gap. In our tests on 150 semiconductors to which it gave 1 to 4 eV, HSE06 missed the measured gap by 0.3 eV on average, and was up to about 1 eV too narrow in ionic ones.", "The remaining notes are on the crystal's structure and ground state.", "Nearly all the compounds of Ra from which the hull is built are copies of like elements' compounds, so a missing competing phase is likelier than usual.", "The gap in r²SCAN is typically 20 to 30% too narrow, by our tests."], "structure": {"cell": {"a": 8.616}, "sites": [["Ra", "8c", 0.25, 0.25, 0.25], ["Lu", "4a", 0, 0, 0], ["Bi", "4b", 0.5, 0.5, 0.5], ["O", "24e", 0.2549, 0, 0]], "relaxed_in": "r²SCAN", "starting_structure": "a guess, made by putting other elements into another crystal's structure, with its cell estimated from like compounds, by learned potentials and a fit to DFT's volumes"}, "values": {"refractive_index_at_long_wavelengths": 2.09, "electronic_permittivity": 4.38, "refractive_index_at_589_nm": 2.16, "abbe_number": 18, "onset_of_direct_absorption_at_1_per_μm_eV": 3.25, "onset_above_band_gap_eV": 0.14, "onset_of_direct_absorption_at_10_per_μm_eV": 3.95, "direct_absorption_at_589_nm_per_μm": 0, "efficiency_of_an_ideal_solar_cell_0.5_μm_thick_by_direct_absorption_percent": 2.5}, "ground_state": {"method": "r²SCAN", "program": "dft", "energy_above_hull_meV_per_atom": 0, "magnetic_order": "none"}, "notes_on_the_results": {"notes": ["Every transition is moved up by 1.01 eV, which makes the least direct gap 3.14 eV, as in HSE06. The band gap in HSE06 is 3.11 eV, and without phonons nothing is absorbed between the two.", "The transition across r²SCAN's least direct gap, at Γ, is forbidden or nearly so: its Kane energy 2|p|²/m is under 0.01 eV. The first transition at that point whose mean Kane energy is 1 eV or more lies 0.10 eV higher.", "Up to 10 eV, the mean ε₂, smoothed by 0.1 eV, has peaks of 4.3 at 4.3 eV and 6.0 at 8.1 eV.", "Sunlight (AM1.5G) offers 1.3 mA/cm² above the band gap of 3.11 eV, of which a film 500 nm thick on a mirror, with no reflection at its front, absorbs 1.0. With only the radiative loss of a perfect absorber with that gap, a film's efficiency would be 2.5%."]}, "run_times": {"this_property": ["HSE06 single point with band energies (10 atoms, 4×4×4 k-mesh, bands at 1 k-point): 8 s on 16 vCPUs (AMD EPYC).", "r²SCAN single point with independent-particle optics, 2 runs (10 atoms, 5×5×5 k-mesh): 11 s (1 k-point for the optics, 31 empty bands) and 55 s (49 empty bands, k·p interpolation between the k-points) on 4 vCPUs (AMD EPYC).", "Together these used 6.5 vCPU-minutes."]}}